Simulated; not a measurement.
{"formula": "KFe2S2", "space_group": "I4/mmm", "property": "effective masses", "method": {"name": "r²SCAN without spin–orbit coupling or phonons, as the bare bands' conductivity masses, averaged over each edge's carriers at 300 K", "program": "The DFT code and BoltzTraP2 26.3.1"}, "notes": ["A carrier's mass is the harmonic mean over directions.", "The distance to the next band is the least at one k-point, among the states within 0.1 eV of the edge.", "The masses are averaged over magnetic domains.", "The moments are held in their order, which a real crystal may have lost at 300 K. Another order, even of nearly the same energy, can halve or double a heavy mass.", "The magnetic cell is 4 times as large as the crystal's primitive cell. That folds the bands, so the next band can be the same one, brought from another wavevector.", "The remaining notes are on the crystal's structure and ground state.", "In square sheets of Fe in tetrahedra, r²SCAN gives moments that are too large, and often a gap. Real crystals with such sheets are mostly metals, with smaller moments or, as in FeSe and LiFeAs, no magnetic order.", "r²SCAN can choose the wrong magnetic order, or give one to a crystal that really has none.", "r²SCAN puts the magnetic metals Cr, Fe and Co too low in energy beside many of their compounds, so this crystal's energy above the hull may be too high."], "caution": "Some of these results are doubtful; see the notes after them.", "values": {"electron_mass_mₑ": 4.2, "electron_masses_by_direction_mₑ": {"in the ab plane": 3.6, "along c": 5.8}, "electron_density_of_states_mass_mₑ": 5.2, "effective_density_of_conduction_states_at_300_K_per_cm3": 3e+20, "distance_to_the_next_conduction_band_of_its_spin_eV": 0.13, "hole_mass_mₑ": 1.5, "hole_masses_by_direction_mₑ": {"in the ab plane": 1.0, "along c": 16}, "hole_density_of_states_mass_mₑ": 4.4, "effective_density_of_valence_states_at_300_K_per_cm3": 2.3e+20, "distance_to_the_next_valence_band_of_its_spin_eV": 0.68}, "structure": {"cell": {"a": 3.773, "c": 13.571}, "sites": [["K", "2a", 0, 0, 0], ["Fe", "4d", 0, 0.5, 0.25], ["S", "4e", 0, 0, 0.3551]], "relaxed_in": "r²SCAN", "starting_structure": "a calculated one from the Materials Project"}, "ground_state": {"method": "r²SCAN", "program": "dft", "energy_above_hull_meV_per_atom": 30, "magnetic_order": "antiferromagnetic", "kind_of_order_is_decided_in_this_method": false}, "notes_on_the_results": {"notes": ["The gap of these bands, 0.20 eV, is well under HSE06's, 1.44, but HSE06 can overstate the gaps of such compounds, so either may be the nearer.", "The real crystal may be a metal, without these band edges.", "The remaining notes are on the crystal's structure and ground state.", "The magnetic order is undecided, since the states that were compared may fill their orbitals differently.", "In its magnetic order, a distortion shifts atoms by up to 0.10 Å, which is averaged out in the structure that is given."], "on_the_method": {"known_error": "We have no test on magnets or on bands as narrow as its electrons', whose masses depend strongly on the functional, and whose real carriers often hop as small polarons."}}, "run_times": {"this_property": ["r²SCAN single point with band energies, 7 runs (20 atoms, 120 k-points, spin-polarised): from 14 s (bands at 2 k-points) to 1.7 min (bands at 320 k-points) on 16 vCPUs (Intel Xeon), summing to 6.9 min.", "BoltzTraP2, band interpolation and Boltzmann transport (20 atoms, 10 bands, 573 irreducible k-points): 13 s on 4 vCPUs (AMD EPYC).", "Together these used 1.8 vCPU-hours."]}}